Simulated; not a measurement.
{"formula": "PbCdGe2Cl8", "space_group": "P-1", "property": "refractive index and optical absorption", "method": {"name": "r²SCAN+rVV10 by independent particles, moved to HSE06's gap, without excitons, local fields, phonons or spin–orbit coupling", "program": "dft", "known_error": "In our tests on 54 crystals with direct gaps over 1.2 eV, it missed the refractive index measured below the gap by 3% on average, while Abbe numbers were about a quarter too high, and absorption near the edge was often only half the measured."}, "notes": ["If p, d or f levels of Pb form a band edge, spin–orbit coupling mixes them, which can brighten a weak or forbidden transition, though not one that parity forbids, and can shrink the spread between polarisations.", "The onsets share the error of HSE06's gap. In our tests on ten halides of Tl or Pb, HSE06 without spin–orbit coupling missed the measured gap by 0.3 eV on average, either way.", "In our tests on five halides of Tl or Pb, HSE06's gap with the coupling was 0.4 to 1.0 eV narrower than the measured one.", "Coordinates of k are in the reciprocal axes of the conventional cell.", "The remaining notes are on the crystal's structure and ground state.", "Without spin–orbit coupling, the gap in r²SCAN+rVV10 of a halide of Tl or Pb is typically about 10% too narrow.", "With spin–orbit coupling a gap in r²SCAN+rVV10 is usually too narrow, so it needn't be nearer the real one than the gap without."], "caution": "Some of these results are doubtful; see the notes after them.", "structure": {"cell": {"a": 5.946, "b": 6.667, "c": 8.336, "alpha": 89.13, "beta": 90.58, "gamma": 88.18}, "sites": [["Pb", "1a", 0, 0, 0], ["Cd", "1b", 0, 0, 0.5], ["Ge", "2i", 0.4841, 0.4537, 0.2616], ["Cl", "2i", 0.2122, 0.8163, 0.278], ["Cl", "2i", 0.2425, 0.3313, 0.4598], ["Cl", "2i", 0.287, 0.8794, 0.7356], ["Cl", "2i", 0.2615, 0.3544, 0.0403]], "relaxed_in": "r²SCAN+rVV10", "starting_structure": "a calculated one from the Alexandria database"}, "values": {"refractive_index_at_long_wavelengths": 2.02, "electronic_permittivity": 4.09, "refractive_index_at_589_nm": 2.1, "refractive_index_at_589_nm_by_polarisation": {"at 33° from a": 2.05, "at 36° from c": 2.11, "at 46° from b": 2.13}, "birefringence_at_long_wavelengths": 0.068, "birefringence_at_589_nm": 0.08, "abbe_number": 19, "onset_of_direct_absorption_at_1_per_μm_eV": 3.95, "onset_above_band_gap_eV": 0.09, "onset_of_direct_absorption_at_10_per_μm_eV": 4.25, "direct_absorption_at_589_nm_per_μm": 0, "efficiency_of_an_ideal_solar_cell_0.5_μm_thick_by_direct_absorption_percent": 0.0}, "ground_state": {"method": "r²SCAN+rVV10", "program": "dft", "energy_above_hull_meV_per_atom": 57, "magnetic_order": "none"}, "notes_on_the_results": {"notes": ["Every transition is moved up by 0.60 eV, which makes the least direct gap 3.92 eV, as in HSE06. The band gap in HSE06 is 3.86 eV, and without phonons nothing is absorbed between the two.", "The transition across r²SCAN+rVV10's least direct gap, at a point near k = (0.29, −0.18, 0.42), is weak: its Kane energy 2|p|²/m is 0.81 eV, as a mean over polarisations. The first transition at that point whose mean Kane energy is 1 eV or more lies 1.01 eV higher.", "Some polarisation reaches 1 per μm at 3.92 eV, and at 4.20 eV all of them do, a spread of 0.27 eV. The first polarisation lies at 39° from b and the last at 39° from c, 81° apart.", "Up to 11 eV, the mean ε₂, smoothed by 0.1 eV, has peaks of 3.4 at 4.9 eV and 6.4 at 6.2 eV.", "Spin–orbit coupling, which is left out, narrows the least direct gap by 0.19 eV, and may move the onsets by as much."]}, "run_times": {"this_property": ["HSE06 single point with band energies (12 atoms, 18 k-points, bands at 9 k-points): 28 s on 16 vCPUs (Intel Xeon).", "r²SCAN+rVV10 single point with independent-particle optics (12 atoms, 60 k-points, 119 bands, k·p interpolation between the k-points): 29 s on 16 vCPUs (Intel Xeon).", "r²SCAN+rVV10 single point with independent-particle optics (12 atoms, 60 k-points, 1 k-point for the optics, 26 empty bands): 18 s on 16 vCPUs (Intel Xeon).", "Together these used 20 vCPU-minutes."]}}